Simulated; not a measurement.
{"material": "amorphous Si₂N₂O", "defect": "H in place of N", "method": "These results are calculated by density functional theory, in the hybrid HSE06 unless a key names another functional. The film is modelled by 6 periodic cells, with no surface, which were chosen from 32 for a low energy, a wide gap and few dangling bonds. First the learned potential PET-MAD-S 1.6 quenched 1 from the melt at about 60 K/ps, with springs to keep hot anions from pairing; learned NEP potentials quenched 5 from the melt at about 4 K/ps and a chosen density, with springs against gas molecules, and the learned PET-MAD-S 1.6 annealed those. r²SCAN then aged each by keeping whichever of over 100 local disturbances lowered it, and r²SCAN+rVV10 relaxed it to zero stress. Plain r²SCAN then relaxed its atoms once more. Each site is a random N atom of a cell. The film only relaxes about the defect, and isn't melted or annealed with it, so an impurity that was there during growth may be bonded otherwise. Our plane-wave PAW DFT code relaxed each charge at fixed volume and spin, first in r²SCAN (500 eV) from distorted starts and from the neighbouring charges' structures, and then in HSE06 (450 eV) from the best of those, at the k-point (¼, ¼, ¼), with Γ too for the band edges. Spin–orbit coupling and zero-point motion are left out. Charged cells have Kumagai and Oba's correction, and vertical levels that of Gake et al., both in our own code, with the film's dielectric constants from perturbation theory in r²SCAN, at Γ in one to three of its cells.", "known_error": "In our tests, mostly on vacancies, H and main-group guests in oxides and nitrides, a site's thermodynamic level in HSE06 moved by 0.05 eV in VASP at the same structures (root mean square), by 0.2 in a cell four times as large, and by 0.2 with 60% more starts, which moved a mean of six sites by 0.1. Most hardly moved, and a few by 1 eV or more. Those starts moved HSE06's vertical levels by 0.4 eV, and formation energies in both HSE06 and r²SCAN by 0.2, apart from two sites in Si₃N₄. Where we compared them, HSE06's gaps of such cells lay from about 1.5 eV under measured ones (SiO₂ and AlN) to about 1 over (Nb₂O₅), so whether a level near an edge is in a real film's gap isn't settled.", "check_against_measurements": "We found no measured level of an identified defect in an amorphous nitride. In HSE06, eleven vertical levels in amorphous oxides were 0.9 eV from measured absorption, photoemission and detrapping energies (root mean square), which misses our bar of 0.6, though an absorption also has the attraction that these leave out. The error in a change was 1.2 eV, against 2.1 for predicting none. HSE06's thermodynamic levels in two silicate glasses failed against redox potentials in melts: under 80% of pairs were in order, and changes were worse than predicting none. A melt compensates each charge and these cells don't, and the errors follow the defect's charge, by about 1 eV for each unit.", "warnings": ["Some of these results are doubtful; see the notes after them."], "definitions": "A level is the Fermi level at which two relaxed charges are equal in energy, whatever barrier lies between them. A vertical level keeps the atoms of its first charge, and has no attraction between electron and hole. Each method's edges are its own highest filled and lowest empty levels of the same cell with nothing added. They can be tail states, and they and the film's own traps can lie on the miscoordinated atoms that a fast quench leaves. U is the level at which a charge gains an electron less that at which it loses one. It is given only at sites where every carrier is on or beside the defect, so its mean needn't be the difference of the mean levels. A carrier counts as spread if under about half of it lies in a sphere of 15 atoms' volume. So small a cell can't hold a shallow, hydrogen-like state. A state with no unpaired electron is spin-restricted. Each method has its own state of each charge, which is the lowest that it found, except that one with a spread carrier has to be 0.7 eV lower to count, and one with a carrier trapped elsewhere 0.5 eV. Charges that weren't tried can be lower, as the film itself can trap further carriers. A bond is any contact within 0.45 Å of the covalent radii's sum that no third atom bridges at over 80°. Formation energies have the Fermi level at the method's own valence edge, and exchange atoms with H₂ molecules and N₂ molecules. They leave out what the glass itself gained, where undoing the defect shows a gain. An atom's spin or share is that in its Voronoi cell.", "charges_tried": ["+2", "+1", "0", "−1"], "site": "1 of 6", "place_angstrom": [8.6, 5.72, 10.04], "bonds_of_the_N_that_was_there_in_r2scan": "Si at 1.69, Si at 1.72, Si at 1.73 Å", "the_host_cells_atoms_by_number_of_bonds_in_r2scan": {"N": {"3": 44}, "O": {"2": 22}, "Si": {"4": 44}}, "structure_before_relaxing_made_from_the_r2scan_host": {"lattice_angstrom": [[11.022, -0.137, 0.061], [-0.137, 10.921, 0.035], [0.061, 0.035, 10.791]], "positions_angstrom": {"N1": [3.45, 0.89, 3.95], "N2": [7.99, 3.3, 9.17], "N3": [1.53, 9.65, 4.34], "N4": [6.12, 5.06, 7.89], "N5": [3.49, 0.44, 9.02], "N6": [10.26, 2.83, 3.14], "N7": [5.55, 7.4, 6.23], "N8": [6.37, 1.04, 4.39], "N9": [5.03, 4.61, 10.49], "N10": [3.64, 9.05, 10.58], "N11": [4.93, 0.68, 6.58], "N12": [4.88, 2.7, 8.5], "N13": [4.54, 2.79, 2.05], "N14": [6.62, 2.12, 0.44], "N15": [1.38, 8.79, 1.58], "N16": [0.16, 9.2, 6.72], "N17": [6.08, 4.74, 2.17], "N18": [4.64, 6.94, 9.14], "N19": [0.5, 1.02, 10.42], "N20": [4.67, 9.4, 4.94], "N21": [1.73, 7.89, 9.53], "N22": [10.86, 1.03, 7.78], "N23": [0.22, 6.28, 5.93], "N24": [6.95, 2.76, 6.6], "N25": [2.53, 2.38, 7.16], "N26": [7.3, 9.43, 4.46], "N27": [10.36, 9.59, 9.31], "N28": [8.84, 5.11, 7.34], "N29": [10.56, 7.89, 3.03], "N30": [3.05, 0.75, 0.91], "N31": [2.53, 7.8, 6.18], "N32": [8.3, 6.75, 2.13], "N33": [10.37, 7.36, 0.24], "N34": [9.1, 0.98, 10.05], "N35": [9.21, 7.87, 5.26], "N36": [0.75, 1.43, 5.12], "N37": [2.05, 6.96, 3.7], "N38": [0.64, 3.85, 7.04], "N39": [9.26, 0.19, 4.24], "N40": [9.79, 4.44, 0.94], "N41": [3.1, 6.57, 0.95], "N42": [4.09, 9.12, 7.78], "N43": [10.11, 7.2, 8.21], "O44": [8.88, 10.09, 6.84], "O45": [9.87, 9.85, 1.2], "O46": [10.54, 3.34, 9.5], "O47": [2.37, 10.61, 6.56], "O48": [6.84, 0.93, 8.58], "O49": [6.06, 7.17, 3.55], "O50": [3.49, 4.93, 3.18], "O51": [5.25, 3.57, 4.64], "O52": [3.29, 4.76, 8.22], "O53": [2.64, 5.07, 5.75], "O54": [0.96, 5.16, 2.22], "O55": [7.74, 3.3, 3.99], "O56": [2.48, 2.73, 9.91], "O57": [1.22, 2.88, 1.32], "O58": [0.76, 0.7, 2.84], "O59": [7.61, 0.08, 2.02], "O60": [5.17, 0.2, 2.26], "O61": [9.73, 3.52, 5.61], "O62": [5.55, 10.76, 10.72], "O63": [5.86, 6.99, 0.84], "O64": [9.43, 5.41, 3.97], "O65": [7.38, 7.38, 8.23], "Si66": [5.92, 6.76, 7.84], "Si67": [9.25, 3.81, 4.11], "Si68": [10.39, 4.69, 6.56], "Si69": [5.65, 3.52, 0.91], "Si70": [5.9, 1.73, 7.52], "Si71": [6.59, 2.67, 4.93], "Si72": [6.59, 6.4, 2.18], "Si73": [6.31, 0.56, 1.16], "Si74": [4.82, 4.06, 3.15], "Si75": [1.79, 0.45, 4.12], "Si76": [10.37, 7.54, 6.53], "Si77": [-0.01, 8.1, 9.4], "Si78": [3.89, 10.71, 10.58], "Si79": [7.62, 0.06, 3.66], "Si80": [3.29, 2.1, 8.67], "Si81": [8.79, 9.6, 5.28], "Si82": [3.92, 1.23, 2.32], "Si83": [9.26, 6.14, 0.75], "Si84": [4.81, 4.37, 8.78], "Si85": [4.87, 0.24, 4.88], "Si86": [9.22, 4.12, 10.12], "Si87": [6.03, 8.3, 4.73], "Si88": [10.08, 10.69, 10.61], "Si89": [1.87, 6.44, 5.35], "Si90": [4.15, 8.36, 6.25], "Si91": [1.65, 9.28, 5.99], "Si92": [9.28, 7.0, 3.66], "Si93": [0.86, 2.12, 6.69], "Si94": [7.5, 4.04, 7.65], "Si95": [10.61, 1.26, 3.86], "Si96": [2.34, 4.12, 7.06], "Si97": [3.67, 10.72, 7.55], "Si98": [4.69, 6.29, 10.82], "Si99": [10.53, 1.73, 9.34], "Si100": [10.69, 8.48, 1.47], "Si101": [2.33, 8.04, 0.41], "Si102": [8.66, 6.42, 8.5], "Si103": [7.6, 1.76, 9.76], "Si104": [0.05, 3.86, 1.82], "Si105": [10.28, 10.24, 7.7], "Si106": [1.23, 8.39, 3.25], "Si107": [1.76, 1.75, 0.3], "Si108": [2.42, 5.86, 2.42], "Si109": [3.47, 8.23, 9.07], "H110": [8.6, 5.72, 10.04]}}, "gap_in_hse06_ev": 5.14, "gap_in_r2scan_ev": 4.16, "levels": [{"charges": "+2/+1", "above_valence_edge_in_hse06_ev": 0.88, "below_conduction_edge_in_hse06_ev": 4.26, "above_valence_edge_in_r2scan_ev": 0.14, "notes_on_hse06": ["Here the spin changes on the atoms beside the H, and hardly on the H itself."]}, {"charges": "+1/0", "above_valence_edge_in_hse06_ev": 0.47, "below_conduction_edge_in_hse06_ev": 4.66, "above_valence_edge_in_r2scan_ev": -0.07, "notes_on_hse06": ["Here the spin changes on the atoms beside the H, and hardly on the H itself."]}, {"charges": "0/−1", "above_valence_edge_in_hse06_ev": 4.77, "below_conduction_edge_in_hse06_ev": 0.37, "above_valence_edge_in_r2scan_ev": 4.04, "notes_on_hse06": ["Here the spin changes on the atoms beside the H, and hardly on the H itself."]}, {"charges": "+2/0", "above_valence_edge_in_hse06_ev": 0.68, "below_conduction_edge_in_hse06_ev": 4.46, "above_valence_edge_in_r2scan_ev": 0.04}], "vertical_levels": [{"from_charge": "+2", "to_charge": "+1", "above_valence_edge_in_hse06_ev": 3.13, "below_conduction_edge_in_hse06_ev": 2.0}, {"from_charge": "+1", "to_charge": "0", "above_valence_edge_in_hse06_ev": 1.83, "below_conduction_edge_in_hse06_ev": 3.3}, {"from_charge": "−1", "to_charge": "0", "above_valence_edge_in_hse06_ev": 3.51, "below_conduction_edge_in_hse06_ev": 1.63}], "u_by_charge_in_hse06_ev": {"+1": -0.41, "0": 4.29}, "states_in_hse06": [{"charge": "+2", "unpaired_electrons": 0, "lowest_of_the_charges_tried_at_fermi_levels": "below 0.68 eV", "formation_energy_in_hse06_ev": 1.37, "formation_energy_in_r2scan_ev": 2.8, "correction_included_in_hse06_ev": 0.96, "bonds_of_the_added_H": "Si at 1.62, Si at 1.65 Å", "unpaired_electrons_tried_in_either_method": [0], "starts": {"HSE06": 1, "r²SCAN": 7}, "largest_force_ev_per_angstrom": 0.013, "relaxed_positions_of_atoms_that_moved_over_0.15_angstrom": {"O65": [7.4, 7.28, 8.43], "Si83": [9.47, 6.21, 1.16], "Si102": [8.72, 6.41, 8.32], "H110": [8.89, 5.66, 9.75]}}, {"charge": "+1", "unpaired_electrons": 1, "carriers": "on or beside the defect", "formation_energy_in_hse06_ev": 2.25, "formation_energy_in_r2scan_ev": 2.93, "correction_included_in_hse06_ev": 0.2, "bonds_of_the_added_H": "Si at 1.51 Å", "atoms_with_most_spin": [{"atom": "Si86", "spin": 0.25, "from_the_added_atom_angstrom": 2.4, "bonds": "O at 1.61, N at 1.72, N at 1.73 Å"}, {"atom": "Si102", "spin": 0.2, "from_the_added_atom_angstrom": 2.3, "bonds": "O at 1.61, N at 1.65, N at 1.72 Å"}, {"atom": "N28", "spin": 0.14, "from_the_added_atom_angstrom": 3.6, "bonds": "Si at 1.72, Si at 1.76, Si at 1.81 Å"}, {"atom": "H110", "spin": 0.11}], "unpaired_electrons_tried_in_either_method": [1], "starts": {"HSE06": 1, "r²SCAN": 13}, "largest_force_ev_per_angstrom": 0.042, "relaxed_positions_of_atoms_that_moved_over_0.15_angstrom": {"N7": [5.65, 7.47, 6.35], "N40": [9.72, 4.54, 0.77], "O65": [7.45, 7.19, 8.48], "Si83": [9.1, 6.2, 0.85], "Si86": [9.39, 4.15, 9.93], "Si102": [8.78, 6.29, 8.45], "H110": [8.06, 6.09, 10.62]}}, {"charge": "0", "unpaired_electrons": 0, "carriers": "on or beside the defect", "lowest_of_the_charges_tried_at_fermi_levels": "above 0.68 eV and below 4.77 eV", "formation_energy_in_hse06_ev": 2.72, "formation_energy_in_r2scan_ev": 2.87, "bonds_of_the_added_H": "Si at 1.48 Å", "shortest_new_or_shortened_unbridged_contacts_between_the_films_cations": ["Si86–Si102 at 2.36 Å"], "unpaired_electrons_tried_in_either_method": [0, 2], "starts": {"HSE06": 1, "r²SCAN": 14}, "largest_force_ev_per_angstrom": 0.011, "relaxed_positions_of_atoms_that_moved_over_0.15_angstrom": {"N7": [5.68, 7.5, 6.39], "N28": [8.85, 5.07, 7.16], "N32": [8.23, 6.79, 2.32], "N33": [10.2, 7.34, 0.22], "N40": [9.7, 4.54, 0.8], "O49": [5.99, 7.15, 3.68], "O65": [7.52, 7.09, 8.55], "Si66": [6.02, 6.74, 7.96], "Si83": [9.05, 6.19, 0.88], "Si86": [9.37, 4.28, 9.89], "Si102": [8.88, 6.15, 8.54], "H110": [7.9, 6.1, 10.83]}}, {"charge": "−1", "unpaired_electrons": 1, "carriers": "on or beside the defect", "lowest_of_the_charges_tried_at_fermi_levels": "above 4.77 eV", "formation_energy_in_hse06_ev": 7.49, "formation_energy_in_r2scan_ev": 6.9, "correction_included_in_hse06_ev": 0.3, "bonds_of_the_added_H": "Si at 1.47 Å", "shortest_new_or_shortened_unbridged_contacts_between_the_films_cations": ["Si86–Si102 at 2.37 Å"], "atoms_with_most_spin": [{"atom": "Si86", "spin": 0.29, "from_the_added_atom_angstrom": 2.7, "bonds": "O at 1.67, N at 1.82, N at 1.82, Si at 2.37 Å"}, {"atom": "Si102", "spin": 0.25, "from_the_added_atom_angstrom": 2.5, "bonds": "N at 1.70, O at 1.71, N at 1.80, Si at 2.37 Å"}], "other_minima": [{"uncorrected_energy_over_this_in_hse06_ev": -0.17, "unpaired_electrons": 1, "carriers": "some trapped elsewhere in the film"}], "unpaired_electrons_tried_in_either_method": [1], "starts": {"HSE06": 2, "r²SCAN": 12}, "largest_force_ev_per_angstrom": 0.031, "relaxed_positions_of_atoms_that_moved_over_0.15_angstrom": {"N2": [8.18, 3.39, 9.09], "N19": [0.56, 0.86, 10.42], "N28": [8.8, 5.14, 7.1], "N32": [8.24, 6.79, 2.31], "N33": [10.17, 7.31, 0.21], "N40": [9.74, 4.52, 0.75], "O46": [10.81, 3.17, 9.58], "O65": [7.46, 7.27, 8.37], "Si83": [9.02, 6.12, 0.84], "Si86": [9.61, 4.32, 9.75], "Si102": [8.79, 6.2, 8.57], "Si103": [7.73, 1.89, 9.76], "Si104": [-0.04, 3.9, 1.69], "H110": [7.81, 6.02, 10.9]}}], "notes_on_the_results": {"warnings": ["In Si₃N₄, in both HSE06 and r²SCAN, a longer search lowered a few sites of defects in place of N by 2 eV or more, as the network rebonded about them, so these formation energies are the least settled."]}}